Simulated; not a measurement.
{"formula": "RbCuCdF6", "space_group": "Imma", "property": "electric field gradients and quadrupole couplings", "method": {"name": "r²SCAN", "program": "dft", "known_error": "In our tests on 74 crystals, none a known magnet or with a U, 83 quadrupole couplings lay typically 10% from the measured ones, but small ones can be far off, and in four salts with nearly degenerate d orbitals Fe's Mössbauer splittings were mostly 1.6 to 3 times too large."}, "notes": ["The gradients are for atoms at rest. Vzz is the tensor's principal value of largest size. A coupling is the size of eQVzz/h, for the isotope's tabulated quadrupole moment Q (Stone, IAEA, INDC(NDS)-0833, 2021). A site's number counts its element's sites in the structure's order.", "The gradients are those of the magnetic state, whose order, uneven filling of the orbitals or slight distortion can give a site a gradient or an asymmetry that the structure's symmetry forbids. Where it makes a site's atoms differ, the largest is given. An NQR line leaves out the hyperfine field of that order, which would split it.", "The remaining notes are on the crystal's structure and ground state.", "r²SCAN can choose the wrong magnetic order, or give one to a crystal that really has none."], "caution": "Some of these results are doubtful; see the notes after them.", "values": {"sites": {"Rb": {"Vzz_1e21_V_per_m2": -1.63, "asymmetry": 0.73, "isotope": "87Rb", "quadrupole_coupling_size_MHz": 5.28, "highest_NQR_line_MHz": 2.86}, "Cu": {"Vzz_1e21_V_per_m2": 5.7, "asymmetry": 0.02, "Vzz_axis": "towards a neighbouring F", "isotope": "63Cu", "quadrupole_coupling_size_MHz": 30.3, "highest_NQR_line_MHz": 15.2}, "Cd": {"Vzz_1e21_V_per_m2": 11.2, "asymmetry": 0.85}, "F1": {"Vzz_1e21_V_per_m2": 18.1, "asymmetry": 0.17}, "F2": {"Vzz_1e21_V_per_m2": 6.99, "asymmetry": 0.8}, "F3": {"Vzz_1e21_V_per_m2": 12.5, "asymmetry": 0.4}}}, "structure": {"cell": {"a": 7.471, "b": 7.302, "c": 9.976}, "sites": [["Rb", "4e", 0, 0.25, 0.6514], ["Cu", "4a", 0, 0, 0], ["Cd", "4c", 0.25, 0.25, 0.25], ["F", "4e", 0, 0.25, 0.0389], ["F", "4e", 0, 0.25, 0.3581], ["F", "16j", 0.177, 0.0181, 0.8674]], "relaxed_in": "r²SCAN", "starting_structure": "a calculated one from the Alexandria database"}, "ground_state": {"method": "r²SCAN", "program": "dft", "energy_above_hull_meV_per_atom": 6, "magnetic_order": "antiferromagnetic"}, "notes_on_the_results": {"notes": ["Among the atoms of Cu, Vzz lies along 2 different directions.", "By Löwdin's projections, Cu's d orbitals hold 8.78 electrons, and dxy + dx²−y² − (dxz + dyz)/2 − dz² is +0.06, with z along the axis of Vzz. These counts move charge from anions to cations, so they compare only between sites with like neighbours, and to about 0.03 electron. A positive imbalance makes Vzz more positive, but uneven p orbitals, which aren't counted, often outweigh it.", "Where the asymmetry is near 1, Vzz's sign and axis say little.", "The remaining notes are on the crystal's structure and ground state.", "Without a U, the gap in r²SCAN of a compound with moments on an open d shell can be several times too narrow."]}, "run_times": {"this_property": ["r²SCAN single point with electric field gradients (18 atoms, 5×5×5 k-mesh, spin-polarised): 35 s on 16 vCPUs (Intel Xeon).", "r²SCAN single point (18 atoms, 5×5×5 k-mesh, spin-polarised): 28 s on 16 vCPUs (Intel Xeon).", "Together these used 17 vCPU-minutes."]}}